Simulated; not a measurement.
{"formula": "CaPtBi", "space_group": "P6_3mc", "property": "orbital make-up of the electronic states", "method": {"name": "r²SCAN, with Löwdin's projections of the states", "program": "our DFT code", "known_error": "In our tests on 61 crystals, our DFT code and VASP agreed within 0.05 eV on a centre and 1 point on a share nine times in ten, but another choice of orbitals often changes a share by 10 to 60% of itself, and typically moves a centre by 0.1 eV, or by 0.3 for an early metal's d and 0.7 for a metal's p."}, "notes": ["Our DFT code projects the states on free atoms' orbitals, made orthogonal by Löwdin's method, and our own script averages over energy, so counts and shares are approximate.", "A shell's centre is the mean energy of the middle 80% of its filled states, over all its element's atoms, and its marks are the means around their 10% and 90% points. Its count includes its share of the bonds, so a formally empty shell has one too.", "Energies are from the Fermi level, and states are counted down to −12 eV, or −17 for Bi 6s and Bi 6p. A shell may have gaps between its marks, so its centre is a mean and needn't be a level. Weight in a distant band can pull a mark far out, and the centre too.", "Densities of states are of both spins, and are converged to about 5%, except beside narrow peaks and in dips. Those at the Fermi level are averaged over about 0.1 eV, so beside a steep edge they take in its tail.", "The rest of the states lies in shells that aren't named, such as most elements' outer s, or in no orbital, as between the atoms. Most metals' empty p shells aren't projected on, so their neighbours' counts and shares take in part of that weight.", "The empty d shell of Ca is projected on for the shares, and not for the counts.", "The d shell of Ca is wide enough to take in part of the neighbours' states, so its weight at the Fermi level can be too high.", "These states are calculated without spin–orbit coupling, which would split Bi 6p and Pt 5d."], "caution": "The crystal's structure or ground state is in some doubt; see the notes after the results.", "values": {"filled_shells": {"Pt 5d": {"electrons_per_atom": 9.3, "centre_eV": -2.79, "lower_mark_eV": -4.0, "upper_mark_eV": -1.4}, "Bi 6s": {"electrons_per_atom": 1.8, "centre_eV": -11.28, "lower_mark_eV": -11.7, "upper_mark_eV": -6.7}, "Bi 6p": {"electrons_per_atom": 3.9, "centre_eV": -2.95, "lower_mark_eV": -5.0, "upper_mark_eV": -0.4}}, "states_at_the_fermi_level_per_eV_per_atom": 0.71, "mean_states_per_eV_per_atom_in_ranges_from_the_fermi_level": {"−1.5 to 0 eV": 0.63, "−0.3 to 0 eV": 0.62, "0 to 0.3 eV": 0.5, "0 to 1.5 eV": 0.22}, "shares_at_the_fermi_level_percent": {"Bi 6p": 42, "Pt 5d": 27, "Ca 3d": 22, "Bi 6s": 1, "the rest": 8}, "states_at_the_fermi_level_per_eV_per_atom_of_its_element": {"Ca 3d": 0.46, "Pt 5d": 0.58, "Bi 6s": 0.024, "Bi 6p": 0.89}}, "structure": {"cell": {"a": 4.73, "c": 7.429}, "sites": [["Ca", "2a", 0, 0, 0], ["Pt", "2b", "1/3", "2/3", 0.1822], ["Bi", "2b", "1/3", "2/3", 0.7757]], "relaxed_in": "r²SCAN", "starting_structure": "a calculated one from the Alexandria database"}, "ground_state": {"method": "r²SCAN", "program": "our DFT code", "energy_above_hull_meV_per_atom": 58, "magnetic_order": "none"}, "notes_on_the_results": {"notes": ["Within 1.5 eV of the Fermi level the density of states, per eV and atom and averaged over about 0.1 eV, is highest (0.80) at −1.25 eV. It stays above half of that from −2.98 to +0.23 eV, which reaches beyond those 1.5 eV. Within 1.5 eV of the Fermi level it is lowest (0.051) at +1.45 eV.", "The remaining notes are on the crystal's structure and ground state.", "The crystal lies 58 meV per atom above another structure of this formula, one built by analogy with a form of CaPdBi, in space group Pnma."]}, "run_times": {"this_property": ["Our DFT code, r²SCAN single point with density of states, 2 runs (6 atoms, 405 k-points, 2,304-point k-mesh for the density of states): 49 s each on 4 vCPUs (Intel Xeon).", "Of these, the runs added for the analysis of the shells (methods run: r²SCAN) used 3.3 vCPU-minutes.", "Of these, the runs added for the analysis of the Fermi level (methods run: r²SCAN) used 3.3 vCPU-minutes.", "A calculation may also rest on runs that weren't added for it."]}}